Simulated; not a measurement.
{"formula": "Y3Mg2RhPt2Zn", "space_group": "Amm2", "property": "relaxed structure and formation energy", "method": {"name": "r²SCAN", "program": "our DFT code", "known_error": "On alloys and other crystals with few anions or none in our tests, it missed measured formation enthalpies by 0.05 eV per atom and volumes by 1.5% on average. Its competing phases and elements may have used any of our builds. Put on one zero, their energies agreed within 0.13 meV per atom in nine of ten, but about one magnetic run in fifty ended in another state."}, "notes": ["A learned potential took the relaxation's first steps, and DFT finished it. No distortion of lower symmetry was looked for, except any that an order of spins or orbitals brings, so the crystal may be unstable against one.", "The values with spin–orbit coupling rest on a further run, with no atom moved. All the others leave it out. In our tests on six compounds, our DFT code and VASP differed by 0.01 eV per atom on average in the coupling's effect on the formation energy.", "The hull is built from a list of measured and predicted phases of these elements, in the same method. Most of those were relaxed by a learned potential and then loosely by DFT, which in a few left the potential's cell as it was.", "In our tests the cohesive energies of 22 transition metals missed by 0.4 eV per atom on average, and a compound carries its elements' errors in proportion.", "The states at the Fermi level are averaged over about 0.1 eV.", "A label such as Y1 counts that element's sites, in the structure's order.", "The formation energy is relative to hcp Y (ferromagnetic in r²SCAN, unlike the real metal; the moments lower that metal by about 40 meV per Y atom), hcp Mg, fcc Rh, fcc Pt and hcp Zn.", "Our list of phases has no other structure of this formula, so none was compared."], "structure": {"cell": {"a": 3.948, "b": 12.684, "c": 7.355}, "sites": [["Y", "2a", 0, 0, 0], ["Y", "4d", 0, 0.1964, 0.3633], ["Mg", "4e", 0.5, 0.1188, 0.6952], ["Rh", "2a", 0, 0, 0.5538], ["Pt", "4e", 0.5, 0.17, 0.067], ["Zn", "2b", 0.5, 0, 0.3258]], "relaxed_in": "r²SCAN", "before_relaxation": {"source": "a calculated one from the Open Quantum Materials Database", "space_group": "Amm2", "cell": {"a": 3.978, "b": 12.755, "c": 7.368}, "sites": [["Y", "2a", 0, 0, 0], ["Y", "4d", 0, 0.1961, 0.3687], ["Mg", "4e", 0.5, 0.1203, 0.6997], ["Rh", "2a", 0, 0, 0.5651], ["Pt", "4e", 0.5, 0.1698, 0.0714], ["Zn", "2b", 0.5, 0, 0.3305]]}}, "values": {"formation_energy_eV_per_atom": -0.911, "energy_above_hull_meV_per_atom": 17, "cohesive_energy_eV_per_atom": 4.7, "band_gap_eV": 0.0, "states_at_fermi_level_per_eV_per_atom": 0.53, "unenhanced_sommerfeld_coefficient_mJ_per_K2_per_mol_of_atoms": 1.25, "density_g_per_cm3": 7.88, "volume_Å3_per_atom": 20.46, "magnetic_order": "none", "formation_energy_with_spin_orbit_eV_per_atom": -0.899, "band_gap_with_spin_orbit_eV": 0.0, "states_at_fermi_level_with_spin_orbit_per_eV_per_atom": 0.56, "dimensions_of_bonding": 3, "is_polar": true, "nearest_neighbours_Å": {"Rh–Zn": 2.59, "Mg–Rh": 2.69, "Mg–Pt": 2.81, "Y–Rh": 2.86, "Y–Pt": 2.96}, "neighbours": {"Y1": "4 Pt at 2.96 Å, 2 Zn at 3.10 Å, 1 Rh at 3.28 Å, 4 Mg at 3.35 Å and 2 Y at 3.65 Å", "Y2": "1 Rh at 2.86 Å, 4 Pt (2 at 2.96 and 2 at 3.00 Å), 2 Zn at 3.19 Å, 4 Mg (2 at 3.29 and 2 at 3.30 Å) and 1 Y at 3.65 Å", "Mg": "2 Rh at 2.69 Å, 2 Pt at 2.81 and 2.84 Å, 1 Mg at 3.01 Å, 1 Zn at 3.11 Å and 6 Y (2 at 3.29, 2 at 3.30 and 2 at 3.35 Å)", "Rh": "2 Zn at 2.59 Å, 4 Mg at 2.69 Å and 3 Y (2 at 2.86 and 1 at 3.28 Å)", "Pt": "2 Mg at 2.81 and 2.84 Å, 1 Zn at 2.88 Å and 6 Y (4 at 2.96 and 2 at 3.00 Å)", "Zn": "2 Rh at 2.59 Å (99° apart), 2 Pt at 2.88 Å, 6 Y (2 at 3.10 and 4 at 3.19 Å) and 2 Mg at 3.11 Å"}, "shortest_distances_of_other_pairs_Å": {"Rh–Rh": 3.95, "Pt–Pt": 3.95, "Zn–Zn": 3.95}, "lowest_mixture_of_other_formulas": [{"formula": "YMgPt", "space_group": "Pnma", "share_of_atoms": 0.667, "formation_energy_eV_per_atom": -1.016, "structure_is_from": "our own calculations"}, {"formula": "YRhZn", "space_group": "Pnma", "share_of_atoms": 0.333, "formation_energy_eV_per_atom": -0.753, "structure_is_from": "the Materials Project"}], "energy_above_that_mixture_meV_per_atom": 17}, "notes_on_the_results": {"notes": ["No lower state came from starting with parallel or opposed spins."]}, "run_times": {"relaxation_and_ground_state": ["The learned potential PET-MAD, first guess at the structure, which DFT may not use (9 atoms): 12 s on 4 vCPUs (AMD EPYC).", "Our DFT code, r²SCAN single point, 9 runs (9 atoms): from 14 s (192 k-points, light settings) to 31 s (180 k-points, spin-polarised, light settings) on 4 vCPUs (AMD EPYC), summing to 3.4 min.", "Our DFT code, r²SCAN single point, 4 runs (18 atoms, spin-polarised, light settings): from 17 s (90 k-points) to 20 s (96 k-points) on 16 vCPUs (AMD EPYC), summing to 77 s.", "Our DFT code, r²SCAN relaxation (9 atoms, 224 k-points, 5 steps): 13 s on 16 vCPUs (AMD EPYC).", "Our DFT code, r²SCAN single point with band energies (9 atoms, 240 k-points, bands at 198 k-points): 16 s on 16 vCPUs (AMD EPYC).", "Our DFT code, r²SCAN single point with density of states (9 atoms, 128 k-points, 1,024-point k-mesh for the density of states): 14 s on 16 vCPUs (AMD EPYC).", "Our DFT code, r²SCAN+SOC single point with density of states (9 atoms, 128 k-points, 1,024-point k-mesh for the density of states): 41 s on 16 vCPUs (AMD EPYC).", "Together these used 57 vCPU-minutes."]}}